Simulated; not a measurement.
{"formula": "LuCuIn", "space_group": "P-62m", "property": "plasma frequency and Fermi velocity", "method": {"name": "r²SCAN", "program": "The DFT code and BoltzTraP2 26.3.1", "known_error": "In our tests on 28 metals, its plasma frequencies missed the measured ones by 13% in the median and were mostly too high, most of all in the magnets Fe and FeSn, at 1.7 and 2.6 times the measured."}, "notes": ["BoltzTraP2 interpolated the bands from 273 irreducible k-points. The sums over the Fermi surface are at 300 K, without spin–orbit coupling. The plasma frequency is Drude's, unscreened. All electrons are taken to have one mean free path λ, which isn't calculated. Correlations that make electrons heavier are left out."], "values": {"plasma_frequency_eV": 4.08, "rms_fermi_velocity_1e5_m_per_s": 6.36, "resistivity_times_mean_free_path_1e-16_ohm_m2": 19.6, "lowest_plasma_frequency_eV": 2.68, "highest_plasma_frequency_eV": 5.96, "resistivity_times_mean_free_path_along_best_axis_1e-16_ohm_m2": 9.5, "resistivity_times_mean_free_path_along_worst_axis_1e-16_ohm_m2": 41.6}, "structure": {"cell": {"a": 7.372, "c": 3.789}, "sites": [["Lu", "3f", 0.4086, 0, 0], ["Cu", "1a", 0, 0, 0], ["Cu", "2d", "1/3", "2/3", 0.5], ["In", "3g", 0.7415, 0, 0.5]], "relaxed_in": "r²SCAN", "starting_structure": "a calculated one from the Open Quantum Materials Database"}, "ground_state": {"method": "r²SCAN", "program": "dft", "energy_above_hull_meV_per_atom": 0, "magnetic_order": "none"}, "notes_on_the_results": {"notes": ["The plasma frequency is 2.68 eV in the ab plane and 5.96 along c, with a root mean square of 4.08. On their own k-mesh, these sums have 0.31 states per eV and atom at the Fermi level.", "The resistivity times λ is 41.6 × 10⁻¹⁶ Ω m² in the ab plane and 9.50 along c, with a harmonic mean of 19.6."]}, "run_times": {"this_property": ["r²SCAN single point with band energies, 2 runs (9 atoms, 297 k-points): 30 s (bands at 56 k-points) and 52 s (bands at 108 k-points) on 4 vCPUs (AMD EPYC).", "r²SCAN single point with band energies, 3 runs (9 atoms, 297 k-points): from 27 s (bands at 320 k-points) to 36 s (bands at 273 k-points) on 16 vCPUs (AMD EPYC), summing to 92 s.", "BoltzTraP2, band interpolation and Boltzmann transport, 3 runs (9 atoms): from 5 s (5 bands, 56 irreducible k-points) to 7 s (7 bands, 108 irreducible k-points) on 4 vCPUs (Intel Xeon), summing to 18 s.", "Together these used 31 vCPU-minutes."]}}